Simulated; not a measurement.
{"formula": "La6Co2Ag", "space_group": "Immm", "property": "magnetic ground state among collinear orders", "method": {"name": "r²SCAN", "program": "dft", "known_error": "On metals of V to Ni other than oxides and halides in our tests, it told rightly whether a magnet has a net moment or is an antiferromagnet in 82 of 96, made strong magnets' net moments 14% too large on average, and gave moments to 13 of 22 that have no magnetic order. Its competing phases and elements may have used any of our builds. Put on one zero, their energies agreed within 0.13 meV per atom in nine of ten, but about one magnetic run in fifty ended in another state."}, "notes": ["r²SCAN puts the magnetic metals Cr, Fe and Co too low in energy beside many of their compounds, so one that has been made can seem unstable, most of all where that element is among its competing phases."], "values": {"magnetic_order": "none", "kind_of_order_is_decided_in_this_method": true, "net_moment_μB_per_formula_unit": 0.0}, "structure": {"cell": {"a": 9.393, "b": 10.408, "c": 10.474}, "sites": [["La", "8l", 0, 0.2913, 0.2057], ["La", "8m", 0.193, 0, 0.1682], ["La", "8n", 0.3099, 0.3283, 0], ["Co", "4g", 0, 0.1671, 0], ["Co", "4i", 0, 0, 0.3583], ["Ag", "2b", 0, 0.5, 0.5], ["Ag", "2d", 0.5, 0, 0.5]], "relaxed_in": "r²SCAN", "starting_structure": "a calculated one from the Alexandria database"}, "ground_state": {"method": "r²SCAN", "program": "dft", "energy_above_hull_meV_per_atom": 27}, "notes_on_the_results": {"notes": ["No lower state came from starting with parallel or opposed spins. The first, coarse run had moments, which died in the relaxation."]}}